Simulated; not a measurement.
{"formula": "K3InSe3", "space_group": "C2/m", "property": "refractive index and optical absorption", "method": {"name": "r²SCAN+rVV10 by independent particles, moved to HSE06's gap, without excitons, local fields, phonons or spin–orbit coupling", "program": "dft", "known_error": "In our tests on 54 crystals with direct gaps over 1.2 eV, it missed the refractive index measured below the gap by 3% on average, while Abbe numbers were about a quarter too high, and absorption near the edge was often only half the measured."}, "notes": ["The onsets share the error of HSE06's gap. In our tests on 150 semiconductors to which it gave 1 to 4 eV, HSE06 missed the measured gap by 0.3 eV on average, and was up to about 1 eV too narrow in ionic ones.", "The remaining notes are on the crystal's structure and ground state.", "The gap in r²SCAN+rVV10 is typically 20 to 30% too narrow, by our tests."], "values": {"refractive_index_at_long_wavelengths": 2.01, "electronic_permittivity": 4.05, "refractive_index_at_589_nm": 2.12, "refractive_index_at_589_nm_by_polarisation": {"at 37° from a": 2.05, "along b": 2.15, "at 47° from c": 2.16}, "birefringence_at_long_wavelengths": 0.092, "birefringence_at_589_nm": 0.116, "abbe_number": 12, "onset_of_direct_absorption_at_1_per_μm_eV": 3.06, "onset_above_band_gap_eV": 0.14, "onset_of_direct_absorption_at_10_per_μm_eV": 3.7, "direct_absorption_at_589_nm_per_μm": 0, "efficiency_of_an_ideal_solar_cell_0.5_μm_thick_by_direct_absorption_percent": 3.8}, "structure": {"cell": {"a": 8.976, "b": 13.615, "c": 7.837, "beta": 99.82}, "sites": [["K", "4g", 0, 0.175, 0], ["K", "4h", 0, 0.2389, 0.5], ["K", "4i", 0.396, 0, 0.1429], ["In", "4i", 0.1815, 0, 0.6475], ["Se", "4i", 0.1053, 0, 0.3068], ["Se", "8j", 0.1933, 0.3449, 0.22]], "relaxed_in": "r²SCAN+rVV10", "starting_structure": "a calculated one from the Open Quantum Materials Database"}, "ground_state": {"method": "r²SCAN+rVV10", "program": "dft", "energy_above_hull_meV_per_atom": 6, "magnetic_order": "none"}, "notes_on_the_results": {"notes": ["Every transition is moved up by 0.52 eV, which makes the least direct gap 3.00 eV, as in HSE06. The band gap in HSE06 is 2.92 eV, and without phonons nothing is absorbed between the two.", "The transition across r²SCAN+rVV10's least direct gap, at Γ, is allowed: its Kane energy 2|p|²/m is 1.96 eV, as a mean over polarisations. Another strong transition lies only 0.07 eV higher, and isn't counted.", "Some polarisation reaches 1 per μm at 3.01 eV, and at 3.17 eV all of them do, a spread of 0.16 eV. The first polarisation lies at 50° from a and the last at 38° from a, 88° apart.", "Up to 10 eV, the mean ε₂, smoothed by 0.1 eV, has peaks of 3.2 at 4.3 eV and 6.3 at 6.3 eV.", "Sunlight (AM1.5G) offers 2.3 mA/cm² above the band gap of 2.92 eV, of which a film 500 nm thick on a mirror, with no reflection at its front, absorbs 1.6 by direct transitions. With only the radiative loss of a perfect absorber with that gap, a film's efficiency would be 3.8%.", "The remaining notes are on the crystal's structure and ground state.", "The crystal lies 6 meV per atom above another structure of this formula, one built by analogy with a form of Cs₃InO₃, in space group P2_1/c."]}, "run_times": {"this_property": ["HSE06 single point with band energies (14 atoms, 3×3×3 k-mesh, bands at 5 k-points): 16 s on 16 vCPUs (AMD EPYC).", "r²SCAN+rVV10 single point with independent-particle optics (14 atoms, 36 k-points, 169 bands, k·p interpolation between the k-points): 1.7 min on 4 vCPUs (Intel Xeon).", "r²SCAN+rVV10 single point with independent-particle optics (14 atoms, 36 k-points, 1 k-point for the optics, 28 empty bands): 57 s on 4 vCPUs (Intel Xeon).", "Together these used 15 vCPU-minutes."]}}